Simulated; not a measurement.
{"formula": "NiAgSb6", "space_group": "C2/m", "property": "Bader charges", "method": {"name": "r²SCAN+rVV10, with Bader's analysis of the density", "program": "our DFT code", "known_error": "In our tests on over 100 crystals, our DFT code's and VASP's mean charges of an element differed by 0.01 e in the median, and by about 0.3 e at most, in perchlorates, where our DFT code's match a calculation with all the electrons."}, "notes": ["Sites are numbered by element in the order of the structure's list, and are given only where an element's atoms differ by 0.05 e or more.", "A Bader charge is not an oxidation state: in a salt it's usually smaller, and in an alloy it also counts how the atoms share the space.", "Our own script averages the atoms' charges, and gives any maximum of the density on a bond between two like atoms of a non-metal or metalloid to those atoms.", "Electrons between the atoms, as in an electride, count as an atom's unless the density has a maximum there.", "The values leave out spin–orbit coupling."], "values": {"mean_charges_e": {"Ni": -0.23, "Ag": -0.17, "Sb": 0.07}, "charges_of_unlike_sites_e": {"Sb1": 0.04, "Sb2": 0.11, "Sb3": 0.07, "Sb4": 0.06}, "mean_basin_volumes_Å3": {"Ni": 14.4, "Ag": 20.8, "Sb": 29.0}}, "structure": {"cell": {"a": 13.278, "b": 9.378, "c": 9.488, "beta": 134.38}, "sites": [["Ni", "4e", 0.25, 0.25, 0], ["Ag", "4f", 0.25, 0.25, 0.5], ["Sb", "4i", 0.1391, 0, 0.2888], ["Sb", "4i", 0.1677, 0, 0.0109], ["Sb", "8j", 0.0146, 0.3444, 0.861], ["Sb", "8j", 0.1539, 0.1552, 0.6697]], "relaxed_in": "r²SCAN+rVV10", "starting_structure": "a calculated one from the Alexandria database"}, "ground_state": {"method": "r²SCAN+rVV10", "program": "our DFT code", "energy_above_hull_meV_per_atom": 89, "magnetic_order": "none"}, "run_times": {"this_property": ["Our DFT code, r²SCAN+rVV10 single point with Bader charges (16 atoms, 6×6×6 k-mesh): 44 s on 16 vCPUs (Intel Xeon)."]}}